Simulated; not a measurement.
{"formula": "TiH2Br3", "space_group": "P6_3/mmc", "property": "effective masses", "method": {"name": "r²SCAN+U+rVV10 without spin–orbit coupling or phonons, as the bare bands' conductivity masses, averaged over each edge's carriers at 300 K", "program": "The DFT code and BoltzTraP2 26.3.1"}, "notes": ["A carrier's mass is the harmonic mean over directions.", "The distance to the next band is the least at one k-point, among the states within 0.1 eV of the edge.", "The masses are averaged over magnetic domains.", "Spin–orbit coupling splits a degenerate valence top, and can make the holes' density-of-states mass lighter.", "The moments are held in their order, which a real crystal may have lost at 300 K. Another order, even of nearly the same energy, can halve or double a heavy mass.", "These masses can depend strongly on the U, and with the same U two codes differed by a quarter in one of our tests. Real carriers in such a crystal may hop as small polarons, which are left out.", "The remaining notes are on the crystal's structure and ground state.", "In our tests on five chlorides and bromides, the gap in r²SCAN with a U was up to 1.5 eV too narrow.", "r²SCAN+U+rVV10 can choose the wrong magnetic order, or give one to a crystal that really has none.", "A U can give moments to a compound with one d electron that really has none, as it does the metal SrVO₃, and VO₂, whose ions really pair."], "caution": "Some of these results are doubtful; see the notes after them.", "values": {"electron_mass_mₑ": 7.9, "electron_masses_by_direction_mₑ": {"in the ab plane": 44, "along c": 3.0}, "electron_density_of_states_mass_mₑ": 13, "effective_density_of_conduction_states_at_300_K_per_cm3": 1.2e+21, "distance_to_the_next_conduction_band_of_its_spin_eV": 0.0, "hole_mass_mₑ": 2.6, "hole_masses_by_direction_mₑ": {"in the ab plane": 8.6, "along c": 1.1}, "hole_density_of_states_mass_mₑ": 5.2, "effective_density_of_valence_states_at_300_K_per_cm3": 2.9e+20, "distance_to_the_next_valence_band_of_its_spin_eV": 0.0}, "structure": {"cell": {"a": 7.391, "c": 6.165}, "sites": [["Ti", "2a", 0, 0, 0], ["H", "4f", "1/3", "2/3", 0.1896], ["Br", "6h", 0.8381, 0.6762, 0.25]], "relaxed_in": "r²SCAN+U+rVV10 (U = 1.4 eV on Ti)", "starting_structure": "a calculated one from the Alexandria database"}, "ground_state": {"method": "r²SCAN+U+rVV10", "program": "dft", "energy_above_hull_meV_per_atom": 26, "magnetic_order": "antiferromagnetic", "kind_of_order_is_decided_in_this_method": false}, "notes_on_the_results": {"notes": ["Two bands of one spin meet at the conduction bottom, to within 5 meV.", "Two bands of one spin meet at the valence top, to within 5 meV.", "The magnetic cell is twice as large as the crystal's primitive cell. That folds the bands, so the next band can be the same one, brought from another wavevector.", "The remaining notes are on the crystal's structure and ground state.", "The magnetic order is undecided, since the states that were compared may fill their orbitals differently."], "on_the_method": {"known_error": "We have no test on magnets or on bands as narrow as its electrons', whose masses depend strongly on the functional and the U, and whose real carriers often hop as small polarons."}}, "run_times": {"this_property": ["r²SCAN+U+rVV10 single point with band energies, 6 runs (24 atoms, 90 k-points, spin-polarised): from 13 s (bands at 1 k-point) to 69 s (bands at 113 k-points) on 16 vCPUs, summing to 4.8 min.", "BoltzTraP2, band interpolation and Boltzmann transport (24 atoms, 12 bands, 331 irreducible k-points): 5 s on 4 vCPUs (AMD EPYC).", "Together these used 77 vCPU-minutes."]}}